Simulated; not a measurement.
{"formula": "Ca3ZnAl4", "space_group": "Pmmn", "property": "optical response and colour of a metal", "method": {"name": "r²SCAN", "program": "dft", "known_error": "In our tests on 21 metals, its reflectance near 633 nm missed the measured one by 4 percentage points in the median, but by 19 to 28 in copper, TiN and AuAl₂, and in an earlier test by 38 in VN."}, "notes": ["The spectrum is that of independent particles, without local fields or spin–orbit coupling. The free electrons' damping isn't calculated, but taken as 0.1 eV. The transitions between bands are smeared by 0.1 eV, and their lifetimes, which would smooth peaks and dips, are left out.", "A reflectance is a flat surface's at normal incidence, and the colour is that of its mirror reflection in daylight. They and ε are means over polarisations. The film is free-standing and has that mean ε, and the sunlight is AM1.5G. The sphere is far smaller than the wavelength, and a value for a range is a mean over photon energy. The dip is the lowest clear local minimum from 390 to 750 nm, and its place is only rough.", "The lowest plasmon is taken as the first energy at which ε₁ rises through zero with an ε₂ under 2, or under 5 if that zero is sharp. The strongest peak of energy loss can lie far higher. Over 8 eV ε₁ often grazes zero, so the plasmon can be many eV wide, and another zero could have counted. Its energy hasn't been tested against measurement."], "structure": {"origin_choice": 2, "cell": {"a": 5.707, "b": 11.486, "c": 6.017}, "sites": [["Ca", "2a", 0.25, 0.25, 0.0388], ["Ca", "4e", 0.25, 0.5066, 0.6844], ["Zn", "2b", 0.25, 0.75, 0.8212], ["Al", "4e", 0.25, 0.6272, 0.1806], ["Al", "4f", 0.009, 0.25, 0.5314]], "relaxed_in": "r²SCAN", "starting_structure": "a calculated one from the Alexandria database"}, "values": {"unscreened_plasma_energy_of_free_electrons_eV": 2.64, "least_unscreened_plasma_energy_over_polarisations_eV": 1.72, "polarisation_of_plasmon_and_onset": "along a", "lowest_plasmon_eV": 12.04, "interband_onset_eV": null, "reflectance_percent": {"450 nm": 52, "550 nm": 57, "633 nm": 57, "650 nm": 57}, "permittivity_at_633_nm": {"ε1": -1.6, "ε2": 23}, "dip_in_reflectance": {"wavelength_nm": 440, "reflectance_percent": 52}, "interband_ε2": {"0.5 eV": 15, "0.75 eV": 21, "1 eV": 34, "1.25 eV": 30, "1.5 eV": 29, "2 eV": 23, "3 eV": 15, "5 eV": 4.7}, "plasmonic_quality_−ε1/ε2_at_633_nm": 0.07, "colour_CIELAB": {"L*": 80, "a*": -1, "b*": 3, "C*": 3}, "sunlight_absorbed_by_an_opaque_piece_percent": 44, "daylight_through_a_10_nm_film_percent": 22, "width_of_hyperbolic_range_eV": 0.02, "absorption_of_a_small_sphere_in_water_um2_per_um3": {"400 to 700 nm": 15, "700 to 1350 nm": 4.3}, "mean_interband_ε2_from_800_to_2500_nm": 27}, "ground_state": {"method": "r²SCAN", "program": "dft", "energy_above_hull_meV_per_atom": 49, "magnetic_order": "none"}, "notes_on_the_results": {"notes": ["The free electrons' plasma energy is 2.64 eV (3.4 along a, 1.7 along b and 2.6 along c). The plasmon is given for light polarised along a, where the crystal conducts best. That polarisation's ε₁ first rises through zero at 0.63 eV, but with an ε₂ of 26 that is too damped to count as a plasmon. The lowest zero that is sharp, or has little loss, is the plasmon at 12.04 eV.", "Up to 8 eV, the mean ε₂ of the transitions between bands has a local peak of 34 at 1.0 eV. For light polarised along a, the ε₂ of the transitions between bands is already over 1 at 0.3 eV, the lowest energy that is looked at, so no onset is given. A clear window, in which it stays under 1 just above the plasmon, is looked for only where the plasmon lies under 5 eV.", "At 633 nm, by axis, ε is −3.3 + 25i along a, 1.1 + 18i along b and −2.7 + 27i along c. Depending on the polarisation, it reflects 60% along a, 51% along b and 60% along c, a contrast of 10 points by the unrounded values.", "The absorption of a small sphere of it in water has no strong, clear peak between 0.5 and 5 eV, but rises to 115 μm² per μm³ by 5 eV. The sphere's plasmon needs ε₁ near −3.5 and a small ε₂.", "From 1.77 eV to 2.39 eV, ε₁ is negative for one polarisation and positive for another, and that is the widest of several such stretches. But to count as hyperbolic it has to be larger in size than ε₂ in both, and no such range is 0.05 eV wide. Within that stretch it comes nearest at 2.04 eV, where ε is −4.1 + 24i along a, 1.4 + 17i along b and −3.5 + 26i along c."]}, "run_times": {"this_property": ["r²SCAN single point with independent-particle optics (16 atoms, 168 k-points, 84-point k-mesh for the optics, 195 bands, k·p interpolation between the k-points): 50 s on 16 vCPUs (AMD EPYC)."]}}